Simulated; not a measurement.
{"formula": "GaSiAsTe", "space_group": "P3m1", "property": "infrared spectrum", "method": {"name": "r²SCAN+rVV10, from the harmonic vibrations at Γ and the Born charges, with the response to a field in r²SCAN", "program": "dft", "known_error": "In our tests of r²SCAN on 200 measured infrared and Raman lines of 41 crystals, half of the frequencies were within 1.6% and nine in ten within 7%, soft ones worst, but no intensity was compared with a measurement."}, "notes": ["By symmetry, the optical modes are 3A1 + 3E, seen in both Raman and infrared spectra.", "Only a few kinds of bond are examined in naming a mode's motion, so it may also stretch others.", "The lines are at their harmonic, transverse frequencies. Stability away from Γ wasn't calculated. Intensities are areas, averaged over directions and for a mole of the formula as it's written. A relative one has the largest as 100. Brackets give the direction of the field that is absorbed. Only the main shares of the kinetic energy are given.", "The values leave out spin–orbit coupling."], "caution": "Some of these results are doubtful; see the notes after them.", "structure": {"cell": {"a": 3.864, "c": 8.142}, "sites": [["Ga", "1a", 0, 0, 0], ["Si", "1a", 0, 0, 0.2915], ["As", "1b", "1/3", "2/3", 0.417], ["Te", "1c", "2/3", "1/3", 0.8356]], "relaxed_in": "r²SCAN+rVV10", "starting_structure": "a calculated one from the Alexandria database"}, "values": {"infrared_active_lines": 6, "strongest_line_cm-1": 340, "its_intensity_km_per_mol": 188, "total_intensity_km_per_mol": 380, "highest_polar_longitudinal_frequency_cm-1": 437, "lines": [{"frequency_cm-1": 62, "symmetry": "E (⊥ c)", "relative_intensity": 0, "raman_active": true, "kinetic_energy": "As 49%, Te 23%, Si 16%"}, {"frequency_cm-1": 129, "symmetry": "A1 (∥ c)", "relative_intensity": 0, "raman_active": true, "kinetic_energy": "As 54%, Te 40%"}, {"frequency_cm-1": 195, "symmetry": "E (⊥ c)", "relative_intensity": 93, "raman_active": true, "kinetic_energy": "Ga 65%, Te 35%"}, {"frequency_cm-1": 247, "symmetry": "A1 (∥ c)", "relative_intensity": 9, "raman_active": true, "kinetic_energy": "Ga 65%, Te 18%"}, {"frequency_cm-1": 340, "symmetry": "E (⊥ c)", "relative_intensity": 100, "raman_active": true, "kinetic_energy": "Si 74%, As 26%", "motion": "stretches Si–As"}, {"frequency_cm-1": 437, "symmetry": "A1 (∥ c)", "relative_intensity": 0, "raman_active": true, "kinetic_energy": "Si 81%", "motion": "stretches Ga–Si"}]}, "ground_state": {"method": "r²SCAN+rVV10", "program": "dft", "energy_above_hull_meV_per_atom": 93, "magnetic_order": "none"}, "notes_on_the_results": {"notes": ["The second strongest line, at 195 cm⁻¹, is 93% as strong as the strongest, so a small error could make them change places.", "The Born charges, as means over directions and each element's atoms, are 1.64 for Ga, 1.00 for Si, −1.09 for As and −1.55 for Te. A line's dipole needn't follow from the mean Born charges, since their principal values run from 0.83 to 2.05 for Ga, from 0.24 to 1.38 for Si, from −1.46 to −0.35 for As and from −1.96 to −0.73 for Te.", "The remaining notes are on the crystal's structure and ground state.", "In r²SCAN+rVV10, a gap as narrow as this crystal's is often half the real one, or less."]}, "run_times": {"this_property": ["r²SCAN+rVV10 finite-difference Γ-point phonons with their ground state (4 atoms, 450 k-points): 41 s on 16 vCPUs (Intel Xeon).", "r²SCAN DFPT permittivity and Born charges with their ground state (4 atoms, 450 k-points, further k-points of its own for the field's response): 29 s on 16 vCPUs (Intel Xeon).", "Together these used 19 vCPU-minutes."]}}